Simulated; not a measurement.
{"formula": "LaAs2P3", "space_group": "P2_1/m", "property": "point defect", "of": {"defect": "As vacancy"}, "method": {"name": "r²SCAN supercell at one k-point, searched from several starting structures in PBEsol, corrected for its size, and set against HSE06's band edges", "program": "VASP 6.6.1, with our DFT code for the band edges and the permittivity, and pydefect 0.10.1 for the correction", "known_error": "This sort of defect wasn't checked systematically, but donors' levels deeper than 0.1 eV were 0.4 eV from measured ones on average, and anion vacancies' 0.6 eV; formation energies were 0.5 eV off for Schottky and Frenkel pairs, nearly all in halides, and a like calculation of neutral oxygen vacancies was 0.8 eV off; those tests had no host whose gap r²SCAN closes."}, "notes": ["Charges from +1 to −3 were calculated, in a supercell of 48 atoms whose images lie 9.9 Å apart. There, at one mean-value k-point, away from Γ, VASP relaxed 20 defect structures with PBEsol, and then, with r²SCAN, the best at each charge that the defect held. A relaxation stops, often at its first step in the second functional, once it is predicted to gain under 4 meV more in the first or 8 meV in the second, and that gain is counted. One that runs out of steps may have up to 50 meV left. The size correction (after Kumagai and Oba) uses a static permittivity of 15 to 20 by axis, from our DFT code's perturbation theory with r²SCAN. That functional gives this crystal next to no gap, so the permittivity is a rough one, from a coarse k-mesh that avoids the points of high symmetry, and with the response to a field in HSE06."], "caution": "Some of these results are doubtful; see the notes after them.", "structure": {"cell": {"a": 4.967, "b": 9.854, "c": 5.771, "beta": 107.26}, "sites": [["La", "2e", 0.0807, 0.25, 0.3861], ["As", "4f", 0.2785, 0.5517, 0.3778], ["P", "2e", 0.2837, 0.25, 0.9325], ["P", "4f", 0.3841, 0.593, 0.0219]], "relaxed_in": "r²SCAN", "starting_structure": "a calculated one, made by putting other elements into a structure from the Materials Project or the Crystallography Open Database and relaxing it with the learned potential PET-OMat"}, "values": {"host_band_gap_eV": 0.09, "stable_charges": [0, -1], "transition_levels": [{"charges": "0/-1", "above_valence_band_eV": 0.02, "below_conduction_band_eV": 0.07, "kind": "shallow acceptor"}], "formation_energy_with_fermi_level_at_valence_band_top_eV": {"0": 0.99, "-1": 1.01}, "formation_energy_with_fermi_level_in_mid_gap_eV": 0.96, "growth_for_these_energies": {"favours_the_defect": "most", "chemical_potentials_from_elements_at_0_K_eV": {"As": 0.0}, "in_equilibrium_with": ["the phases into which the crystal would decompose, in its place", "elemental As"]}}, "ground_state": {"method": "r²SCAN", "program": "our DFT code", "energy_above_hull_meV_per_atom": 11, "magnetic_order": "none"}, "notes_on_the_results": {"notes": ["Aligned by the mean electrostatic potential, HSE06's valence-band top lies 0.10 eV below r²SCAN's, and its conduction-band bottom 0.08 eV above r²SCAN's, whose bands overlap by 0.09 eV with the supercell's settings. Since its bands meet or nearly do, r²SCAN's edges needn't be the same states as HSE06's, so whatever rests on them is rough. Unless it is said below, a deep level stays put while those edges move, so its depth changes by that edge's shift.", "The level (0/−1) is shallow: no deeper state of its hole was found by a search that began in PBEsol, and a hydrogen-like model with a calculated band mass of 0.45 free-electron masses binds it by roughly 0.019 eV.", "At a charge of −1, its nearest P (at first 2.30 Å away) moves about 0.15 Å inwards, and its nearest As (at first 2.45 Å away) moves about 0.45 Å inwards.", "These energies put the crystal 11 meV per atom above its competing phases of other formulas, which is within the functional's error, so it is taken as level with them, which narrows the chemical potentials' range or fixes them.", "At the higher charges, the vacancy's holes can bond the anions around it in many ways. So further starting structures brought those anions together, or moved one towards the empty site. The most promising new structures, if any, were also relaxed in r²SCAN, and count where it finds them clearly lower. A still lower one isn't ruled out. Much of the conduction-band bottom lies on La, whose 4f levels r²SCAN misplaces, so the defect's levels are less sure than usual.", "With the Fermi level at the valence-band top, the formation energy is 1.85 eV at a charge of +1. By these runs that charge is never stable, and in a larger cell the defect may not keep it.", "The level (0/−1) lies so near the conduction-band bottom that the charge −1 may not be stable. With so narrow a gap in r²SCAN the bands are far from parabolic, so the band mass is rough, and so is a shallow level's depth.", "The remaining notes are on the crystal's structure and ground state.", "The ground state's bands, in r²SCAN, touch or overlap only slightly, and that functional can close a real gap."]}, "run_times": {"this_property": ["Our DFT code, r²SCAN single point (12 atoms, 40 k-points): 13 s on 4 vCPUs (Intel Xeon Platinum 8259CL).", "Our DFT code, HSE06 single point with band energies, 2 runs (12 atoms, 72 k-points): 3.0 min (bands at 5 k-points) and 4.8 min (bands at 4 k-points) on 16 vCPUs (AMD EPYC).", "Our DFT code, r²SCAN single point with band energies (12 atoms, 90 k-points, bands at 4 k-points): 10 s on 4 vCPUs (AMD EPYC 9R45).", "Our DFT code, r²SCAN DFPT permittivity and Born charges with their ground state (12 atoms, 40 k-points): 28 min on 4 vCPUs (Intel Xeon Platinum 8259CL).", "Our DFT code, HSE06 DFPT permittivity and Born charges with their ground state (12 atoms, 40 k-points): 54 min on 32 vCPUs (Intel Xeon).", "Our DFT code, r²SCAN DFPT Γ-point phonons with their ground state (12 atoms, 40 k-points): 45 min on 4 vCPUs (Intel Xeon 6975P-C).", "pydefect, finite-size charge corrections, 21 runs: 2 to 3 s each on 4 vCPUs, summing to 49 s.", "Its runs, timed or not, include those on the perfect crystal, and any on an element, but not those behind its hull of competing phases."]}}